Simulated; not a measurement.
{"series": "Core levels after a step on β-Si₃N₄(0001) with 6.0 NH₂ and 6.0 NH per nm²: MCl₅ binds at N–H and loses Cl as HCl", "what_changes": "the central atom M", "about": "These values are gathered from the members' own records, and the series may have further members that aren't given here. A pair of members is compared in the methods that have both. The methods disagree on it if two put it in opposite orders, each by more than any stated margin, and it's otherwise too close to tell if one is within that margin. Signs are counted likewise. A percentage is null where the mean size is within the margin. Agreement between methods doesn't show that they're right.", "quantities": [{"quantity": "Cl 2p3/2 binding energy from the clean face's vacuum level, in eV", "methods_and_checks": ["Plane-wave PAW DFT in VASP 6.6.1, as the difference of total energies with and without a core hole, corrected on a surface for the hole's periodic images. Each functional takes the same structure, which r²SCAN+rVV10 in our DFT code relaxed, mostly from a learned potential's proposal. Each element's binding energies are tied to one measured line, so the functionals' agreement on their size shows little, and it's their changes between members that test them. The runs have a frozen core, and on our test molecules r²SCAN's 2p shifts of Al, Si, P and S were on average 6 to 7% larger than all-electron PySCF's, by up to 0.6 eV, and some metals' were off by as large a share or more. A small shift whose initial- and final-state parts nearly cancel can be off by a larger one. A member with unlike atoms of an element gives the sort that its note names. Unless the quantity names an element, that atom can be of another element from one member to the next, as the one that binds comes first. Outside metals each face has its own zero, its vacuum level, so a change of binding energy between faces includes that of their potentials, and spectra wouldn't show it as it stands. Members can differ in their site and coverage, and their own records have the known errors."], "members": [{"member": "Mo", "note": "2p3/2 of Cl in Cl4Mo, bonded to Mo; its own record has a doubt; its sort is unchecked against measurements", "r²SCAN": 201.73, "HSE06": 201.74, "PBEsol": 201.81}, {"member": "Ta", "note": "2p3/2 of Cl in Cl4Ta, bonded to Ta; its own record has a doubt; its sort is unchecked against measurements", "r²SCAN": 202.41, "HSE06": 202.4, "PBEsol": 202.46}, {"member": "W", "note": "2p3/2 of Cl in Cl4W, bonded to W; its own record has a doubt; its sort is unchecked against measurements", "r²SCAN": 202.0, "HSE06": 202.0, "PBEsol": 202.07}], "agreement": {"margin": 0.1, "all methods": {"on_each_member's_sign": {"agree": 3, "disagree": 0}, "on_each_pair's_order": {"agree": 3, "disagree": 0}}, "HSE06 against r²SCAN": {"on_each_member's_sign": {"agree": 3, "disagree": 0}, "on_each_pair's_order": {"agree": 3, "disagree": 0}, "mean_difference": 0.0, "mean_absolute_difference_as_percent_of_the_mean_size": 0.0, "mean_absolute_difference_in_changes_between_members_as_percent_of_their_mean_size": 2.9}, "PBEsol against r²SCAN": {"on_each_member's_sign": {"agree": 3, "disagree": 0}, "on_each_pair's_order": {"agree": 3, "disagree": 0}, "mean_difference": 0.0667, "mean_absolute_difference_as_percent_of_the_mean_size": 0.0, "mean_absolute_difference_in_changes_between_members_as_percent_of_their_mean_size": 4.4}}}, {"quantity": "shift from the substrate's own line, of a surface atom that the species has changed, in eV", "methods_and_checks": ["Plane-wave PAW DFT in VASP 6.6.1, as the difference of total energies with and without a core hole, corrected on a surface for the hole's periodic images. Each functional takes the same structure, which r²SCAN+rVV10 in our DFT code relaxed, mostly from a learned potential's proposal. Each element's binding energies are tied to one measured line, so the functionals' agreement on their size shows little, and it's their changes between members that test them. The runs have a frozen core, and on our test molecules r²SCAN's 2p shifts of Al, Si, P and S were on average 6 to 7% larger than all-electron PySCF's, by up to 0.6 eV, and some metals' were off by as large a share or more. A small shift whose initial- and final-state parts nearly cancel can be off by a larger one. A member with unlike atoms of an element gives the sort that its note names. Unless the quantity names an element, that atom can be of another element from one member to the next, as the one that binds comes first. Outside metals each face has its own zero, its vacuum level, so a change of binding energy between faces includes that of their potentials, and spectra wouldn't show it as it stands. Members can differ in their site and coverage, and their own records have the known errors."], "members": [{"member": "Mo", "note": "1s of surface N bonded to Si, and to Mo of the species; its own record has a doubt; its sort is unchecked against measurements", "r²SCAN": 0.68, "HSE06": 0.79, "PBEsol": 0.69}, {"member": "Ta", "note": "1s of surface N bonded to Si, and to Ta of the species; its own record has a doubt; its sort is unchecked against measurements", "r²SCAN": -0.01, "HSE06": 0.03, "PBEsol": 0.04}, {"member": "W", "note": "1s of surface N bonded to Si, and to W of the species; its own record has a doubt; its sort is unchecked against measurements", "r²SCAN": 0.51, "HSE06": 0.57, "PBEsol": 0.55}], "agreement": {"margin": 0.1, "all methods": {"on_each_member's_sign": {"agree": 2, "disagree": 0, "too_close_to_tell": 1}, "on_each_pair's_order": {"agree": 3, "disagree": 0}}, "HSE06 against r²SCAN": {"on_each_member's_sign": {"agree": 2, "disagree": 0, "too_close_to_tell": 1}, "on_each_pair's_order": {"agree": 3, "disagree": 0}, "mean_difference": 0.07, "mean_absolute_difference_as_percent_of_the_mean_size": 17.5, "mean_absolute_difference_in_changes_between_members_as_percent_of_their_mean_size": 10.1}, "PBEsol against r²SCAN": {"on_each_member's_sign": {"agree": 2, "disagree": 0, "too_close_to_tell": 1}, "on_each_pair's_order": {"agree": 3, "disagree": 0}, "mean_difference": 0.0333, "mean_absolute_difference_as_percent_of_the_mean_size": 8.3, "mean_absolute_difference_in_changes_between_members_as_percent_of_their_mean_size": 5.8}}}]}